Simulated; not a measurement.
{"formula": "Y3MgRhIr2In2", "space_group": "Amm2", "property": "Mössbauer parameters", "of": {"nucleus": "193Ir"}, "method": {"name": "r²SCAN", "program": "dft", "known_error": "These runs use's own PAW data, which differ from the ground state's."}, "notes": ["Spin–orbit coupling is left out, which can move the gradients at and beside Ir and In. In our tests it moved some heavy elements' by next to nothing, and Bi's in Bi₂Se₃ by over half."], "structure": {"cell": {"a": 3.959, "b": 12.911, "c": 7.379}, "sites": [["Y", "2a", 0, 0, 0], ["Y", "4d", 0, 0.2084, 0.3911], ["Mg", "2b", 0.5, 0, 0.3488], ["Rh", "2a", 0, 0, 0.5992], ["Ir", "4e", 0.5, 0.1628, 0.0988], ["In", "4e", 0.5, 0.1276, 0.7166]], "relaxed_in": "r²SCAN", "starting_structure": "a calculated one from the Open Quantum Materials Database"}, "values": {"sites": {"Ir": {"isomer_shift_mm_per_s": 1.66, "quadrupole_splitting_mm_per_s": 3.65, "Vzz_1e21_V_per_m2": 22.4, "asymmetry": 0.58, "Vzz_axis": "along a"}}}, "ground_state": {"method": "r²SCAN", "program": "dft", "energy_above_hull_meV_per_atom": 13, "magnetic_order": "none"}, "notes_on_the_results": {"notes": ["The parameters are for atoms at rest. Velocities are for the γ ray of 73 keV. The splitting has the sign of eQVzz, for the ground level's tabulated quadrupole moment Q of +751 mb (Stone, IAEA, INDC(NDS)-0833, 2021).", "By Löwdin's projections in the DFT code, Ir's d orbitals hold 8.29 electrons, and dxy + dx²−y² − (dxz + dyz)/2 − dz² is −0.02, with z along the axis of Vzz. These counts move charge from anions to cations, so they compare only between sites with like neighbours, and to about 0.03 electron. A positive imbalance makes Vzz more positive, but uneven p orbitals, which aren't counted, often outweigh it.", "The isomer shift is against Ir metal, from the density at the nucleus by a straight line that is fitted to the measured shifts of 7 sites. So few sites make the known error itself unsure, and five of them are complex ions, which we calculated in salts of our own choice."]}, "run_times": {"this_property": ["r²SCAN single point with electric field gradients (9 atoms, 2,112 k-points): 3.6 min on 4 vCPUs (Intel Xeon).", "r²SCAN single point with electric field gradients on a coarser k-mesh as a check (9 atoms, 1,040 k-points): 41 s on 4 vCPUs (Intel Xeon).", "r²SCAN single point (9 atoms, 480 k-points): 46 s on 4 vCPUs (AMD EPYC).", "Together these used 20 vCPU-minutes."]}}